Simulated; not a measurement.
{"formula": "Ba2YReO6", "space_group": "Fm-3m", "property": "magnetic moments under pressure", "method": {"name": "r²SCAN, from cells of slightly less and more volume with the shape and atoms relaxed, at 0 K", "program": "dft", "known_error": "In our tests of r²SCAN on three strongly magnetic metals, the net moment's fall with pressure was within 12% of the measured one in two of them, but three times too small in YFe₂, and in 29 crystals whose d ln m/d ln V was 1 or more, another meta-GGA found no magnetic order in half, and typically differed by a factor of two in the rest."}, "notes": ["The values leave out spin–orbit coupling.", "The remaining notes are on the crystal's structure and ground state.", "Without a U, r²SCAN can turn an insulating oxide or halide with moments into a metal.", "The magnetic orders were compared without spin–orbit coupling, which is strong on Re, and can change which is lowest.", "r²SCAN can give a metal moments that are too large, or that the real one lacks, and can choose the wrong order."], "caution": "The crystal's structure or ground state is in some doubt; see the notes after the results.", "structure": {"cell": {"a": 8.384}, "sites": [["Ba", "8c", 0.25, 0.25, 0.25], ["Y", "4a", 0, 0, 0], ["Re", "4b", 0.5, 0.5, 0.5], ["O", "24e", 0.2655, 0, 0]], "relaxed_in": "r²SCAN", "starting_structure": "a calculated one from the Materials Project"}, "values": {"log_moment_slope_with_log_volume": 0.07, "hydrostatic_bulk_modulus_GPa": 154}, "ground_state": {"method": "r²SCAN", "program": "dft", "energy_above_hull_meV_per_atom": 0, "magnetic_order": "ferromagnetic", "kind_of_order_is_decided_in_this_method": false}, "notes_on_the_results": {"notes": ["With 2% less and more volume (steps of 0.02 in ln V), and the shape and atoms relaxed, in the same magnetic order, the pressure changes by +3.21 and −2.93 GPa, which is a bulk modulus of 154 GPa.", "The integral of the spin density's size, which is 0.21 μB per atom, changes by −0.14% when squeezed and by +0.15% when stretched, so d ln m/d ln V is 0.07. The net moment doesn't change.", "The remaining notes are on the crystal's structure and ground state.", "The magnetic order is undecided, since the lowest states are too close to rank with confidence.", "The Re ions lie on a symmetry axis and, by a rough count from the net moment, may have their d level partly filled. Uniform strains that split it led to no clearly lower state, but no run started from a Jahn–Teller distortion that alternates from ion to ion. So r²SCAN could have missed a gap that needs such a distortion, or an order of the orbitals or charges."]}, "run_times": {"this_property": ["r²SCAN relaxation in a fixed cell, 3 runs (10 atoms, 9×9×9 k-mesh, spin-polarised): from 10 s to 13 s (both of those: 3 steps) on 16 vCPUs (AMD EPYC), summing to 34 s."]}}